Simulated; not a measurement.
{"formula": "Rb5UF9", "space_group": "Cmc2_1", "property": "magnetic ground state among collinear orders", "method": {"name": "r²SCAN+U (U = 1 eV on uranium)", "program": "dft", "known_error": "On oxides and halides of Ce and uranium we have tested it on only two measured magnets, which are too few to give its error."}, "notes": ["The moments are spins alone, and a site's is that within a sphere whose radius is about 0.4 of its atom's shortest bond.", "The values with spin–orbit coupling rest on a further run, with no atom moved and the spins started along c. All the others leave it out. A small change in an actinide's spin doesn't show that the coupling matters little.", "The moments on uranium are the spins alone, without the orbital moment, which opposes the spin and is usually as large or larger. The real moments on uranium, and their order, may be quite different, or they may vanish.", "This is the lowest state found from eight collinear starts.", "In our tests on UO₂, CeO₂ and CeF₃, the gap in r²SCAN+U was about 1 to 3 eV too narrow (against the measured gaps in Chen and Kaltsoyannis, J. Phys. Chem. C 126, 11426, 2022; Lukens et al., Chemical Science, 2023; and Itoh et al., Journal of Luminescence, 2009).", "With spin–orbit coupling a gap in r²SCAN+U is usually too narrow, so it needn't be nearer the real one than the gap without."], "caution": "Some of these results are doubtful; see the notes after them.", "values": {"magnetic_order": "ferromagnetic", "kind_of_order_is_decided_in_this_method": false, "net_moment_μB_per_formula_unit": 2.0, "magnetisation_T": 0.079, "site_moments_μB": {"U": 1.69}, "with_spin_orbit": {"sizes_of_spin_moments_μB": {"U": 1.6}, "net_spin_moment_μB_per_formula_unit": 1.9}, "without_it_on_the_same_k_points": {"sizes_of_spin_moments_μB": {"U": 1.69}, "net_spin_moment_μB_per_formula_unit": 2.0}}, "structure": {"cell": {"a": 8.208, "b": 13.22, "c": 10.866}, "sites": [["Rb", "4a", 0, 0.077, 0], ["Rb", "8b", 0.2453, 0.1397, 0.344], ["Rb", "8b", 0.2459, 0.397, 0.1922], ["U", "4a", 0, 0.3359, 0.5399], ["F", "4a", 0, 0.0196, 0.2528], ["F", "4a", 0, 0.1542, 0.5168], ["F", "4a", 0, 0.2541, 0.7349], ["F", "4a", 0, 0.3005, 0.3378], ["F", "4a", 0, 0.4505, 0.6948], ["F", "8b", 0.173, 0.461, 0.4672], ["F", "8b", 0.2394, 0.2174, 0.0607]], "relaxed_in": "r²SCAN+U (U = 1 eV on uranium)", "starting_structure": "a guess, made by putting other elements into another crystal's structure, and relaxing or resizing it with learned potentials"}, "ground_state": {"method": "r²SCAN+U", "program": "dft", "energy_above_hull_meV_per_atom": 0}, "notes_on_the_results": {"notes": ["The lowest orders that were compared lie within 1 meV per magnetic atom of each other, so in this method the crystal would order only below about 10 K, if at all, unless other pairs of spins couple more strongly.", "The magnetic order is undecided, since the lowest states are too close to rank with confidence. One of them has opposed spins and no net moment, and the values are for another.", "The electrons with a U may settle in several states, and this is the lowest that a search found in this cell."]}}